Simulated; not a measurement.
{"formula": "BaCaMgGa", "space_group": "F-43m", "property": "relaxed structure and formation energy", "method": {"name": "r²SCAN", "program": "dft", "known_error": "On alloys and other crystals with few anions or none in our tests, it missed measured formation enthalpies by 0.05 eV per atom and volumes by 1.5% on average. Its competing phases and elements may have used any of our builds. Put on one zero, their energies agreed within 0.13 meV per atom in nine of ten, but about one magnetic run in fifty ended in another state."}, "notes": ["A learned potential took the relaxation's first steps, and DFT finished it. No distortion of lower symmetry was looked for, except any that an order of spins or orbitals brings, so the crystal may be unstable against one.", "The hull is built from a list of measured and predicted phases of these elements, in the same method. Most of those were relaxed by a learned potential and then loosely by DFT, which in a few left the potential's cell as it was.", "The states at the Fermi level are averaged over about 0.1 eV.", "The formation energy is relative to bcc Ba, fcc Ca, hcp Mg and α-Ga.", "Our list of phases has no other structure of this formula, so none was compared."], "structure": {"cell": {"a": 8.009}, "sites": [["Ba", "4a", 0, 0, 0], ["Ca", "4b", 0.5, 0.5, 0.5], ["Mg", "4c", 0.25, 0.25, 0.25], ["Ga", "4d", 0.75, 0.75, 0.75]], "relaxed_in": "r²SCAN", "before_relaxation": {"source": "a calculated one from the Alexandria database", "space_group": "F-43m", "cell": {"a": 8.018}, "sites": [["Ba", "4a", 0, 0, 0], ["Ca", "4b", 0.5, 0.5, 0.5], ["Mg", "4c", 0.25, 0.25, 0.25], ["Ga", "4d", 0.75, 0.75, 0.75]]}}, "values": {"formation_energy_eV_per_atom": -0.202, "energy_above_hull_meV_per_atom": 116, "cohesive_energy_eV_per_atom": 2.37, "band_gap_eV": 0.0, "states_at_fermi_level_per_eV_per_atom": 0.78, "unenhanced_sommerfeld_coefficient_mJ_per_K2_per_mol_of_atoms": 1.84, "density_g_per_cm3": 3.51, "volume_Å3_per_atom": 32.11, "magnetic_order": "none", "dimensions_of_bonding": 3, "is_polar": false, "nearest_neighbours_Å": {"Ba–Mg": 3.47, "Ca–Ga": 3.47, "Ca–Mg": 3.47}, "neighbours": {"Ba": "4 Mg at 3.47 Å, 4 Ga at 3.47 Å and 6 Ca at 4.00 Å", "Ca": "4 Mg at 3.47 Å, 4 Ga at 3.47 Å and 6 Ba at 4.00 Å", "Mg": "4 Ca at 3.47 Å and 4 Ba at 3.47 Å", "Ga": "4 Ca at 3.47 Å and 4 Ba at 3.47 Å"}, "lowest_mixture_of_other_formulas": [{"formula": "Ba2MgGa", "space_group": "Cmcm", "share_of_atoms": 0.5, "formation_energy_eV_per_atom": -0.299, "structure_is_from": "Alexandria"}, {"formula": "Ca8Ga7", "space_group": "P2_13", "share_of_atoms": 0.2, "formation_energy_eV_per_atom": -0.519, "structure_is_by_analogy": true}, {"formula": "CaMg2", "space_group": "P6_3/mmc", "share_of_atoms": 0.188, "formation_energy_eV_per_atom": -0.131, "structure_is_from": "the Materials Project"}, {"formula": "Ca28Ga11", "space_group": "Imm2", "share_of_atoms": 0.113, "formation_energy_eV_per_atom": -0.362, "structure_is_from": "the Materials Project"}], "energy_above_that_mixture_meV_per_atom": 116}, "notes_on_the_results": {"notes": ["No lower state came from starting with parallel or opposed spins."]}, "run_times": {"relaxation_and_ground_state": ["The learned potential PET-MAD, first guess at the structure, which DFT may not use (4 atoms): 14 s on 4 vCPUs (AMD EPYC).", "r²SCAN single point, 8 runs: from 5 s (4 atoms, 7×7×7 k-mesh, light settings) to 20 s (8 atoms, 216 k-points, spin-polarised, light settings) on 4 vCPUs, summing to 77 s.", "r²SCAN relaxation, 2 runs (4 atoms, 4 steps): 10 s (7×7×7 k-mesh) and 17 s (12×12×12 k-mesh) on 4 vCPUs (AMD EPYC).", "r²SCAN single point with band energies (4 atoms, 7×7×7 k-mesh, bands at 72 k-points): 13 s on 4 vCPUs (Intel Xeon).", "Together these used 8.7 vCPU-minutes."]}}